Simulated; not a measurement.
{"material": "amorphous Fe₄₆Ni₃₉B₁₅", "nominal_atomic_percent": {"B": 15.0, "Fe": 46.0, "Ni": 39.0}, "how_its_cells_were_made": "The learned potential PET-OMat-S 1.0 cooled 4 melts of about 100 atoms (starting temperature 2500 to 2700 K) at 69 to 74 K/ps, with its pressure corrected to DFT's, to 45% of their starting temperature, and then to 300 K in a few ps. VASP, in r²SCAN at one k-point, with collinear spin from a ferromagnetic start, then relaxed each glass's atoms and volume at 0 K. So fast a quench leaves more disorder than a real glass has, and the composition may really crystallise or unmix.", "cell": "Number 3 of 4. One cell's values scatter about the glass's.", "atoms_in_the_cell": {"B": 14, "Fe": 45, "Ni": 38}, "structure": {"method": "A learned potential's quench, relaxed in r²SCAN by VASP.", "cubic_cell_side_angstrom": 10.09, "positions_angstrom": {"B": [[1.18, 0.69, 2.45], [3.98, 1.5, 3.69], [9.3, 7.19, 2.43], [1.99, 3.58, 0.37], [7.14, 8.86, 9.4], [4.19, 5.42, 2.49], [4.72, 2.21, 1.09], [8.55, 1.91, 0.4], [6.01, 4.79, 10.08], [0.59, 5.66, 5.0], [2.83, 2.85, 3.61], [8.87, 8.75, 3.11], [5.59, 8.91, 3.1], [5.54, 4.41, 6.35]], "Fe": [[6.99, 2.33, 2.15], [0.5, 7.25, 0.5], [8.83, 3.81, 2.4], [2.39, 4.24, 8.56], [0.04, 10.05, 4.38], [6.1, 7.78, 4.87], [3.29, 10.07, 8.25], [3.12, 9.59, 2.2], [6.92, 3.8, 4.4], [8.85, 5.35, 8.48], [5.21, 0.68, 2.26], [4.72, 3.39, 2.87], [0.45, 2.3, 0.95], [2.16, 9.47, 6.25], [9.14, 0.71, 2.07], [6.56, 0.04, 5.8], [5.19, 5.48, 4.48], [4.71, 6.51, 0.8], [4.08, 4.06, 0.65], [2.25, 4.35, 2.21], [6.98, 7.37, 2.55], [8.28, 8.48, 5.19], [8.35, 8.59, 1.02], [8.0, 3.92, 0.13], [2.79, 1.9, 1.79], [1.39, 0.08, 0.36], [3.78, 7.42, 5.47], [0.95, 6.34, 8.28], [0.71, 8.78, 2.26], [2.21, 1.06, 4.51], [8.54, 3.39, 6.78], [4.22, 3.18, 5.26], [2.65, 5.85, 4.08], [5.11, 8.2, 8.94], [0.34, 1.98, 5.93], [4.55, 2.98, 7.88], [8.36, 1.8, 4.45], [9.25, 0.07, 9.33], [1.75, 3.86, 4.94], [7.33, 5.66, 6.06], [3.31, 5.09, 6.51], [7.25, 8.15, 7.31], [0.56, 2.45, 3.39], [0.05, 2.84, 8.71], [6.69, 4.37, 8.11]], "Ni": [[8.98, 7.75, 8.85], [8.5, 6.03, 1.07], [1.59, 7.02, 6.11], [2.57, 2.0, 9.39], [2.22, 8.49, 4.09], [5.89, 1.64, 4.3], [4.46, 0.52, 0.04], [4.36, 9.68, 4.43], [6.43, 2.39, 6.52], [0.36, 4.75, 0.37], [4.4, 7.4, 3.03], [6.84, 6.59, 9.45], [0.95, 0.77, 7.94], [7.28, 9.89, 3.34], [1.28, 8.61, 8.65], [9.4, 4.13, 4.77], [4.83, 8.88, 6.78], [7.05, 0.55, 0.42], [5.41, 6.51, 6.96], [10.0, 8.87, 6.78], [0.09, 7.48, 4.26], [2.32, 6.96, 2.07], [3.1, 8.36, 0.16], [2.52, 5.95, 10.08], [6.38, 4.97, 2.0], [3.18, 7.28, 7.93], [0.66, 4.46, 6.88], [4.29, 1.05, 6.33], [6.16, 0.28, 8.22], [9.38, 6.52, 6.4], [2.39, 2.46, 6.93], [5.74, 8.69, 1.06], [4.56, 5.4, 8.78], [7.83, 2.04, 8.59], [0.33, 5.54, 2.89], [5.95, 2.69, 9.82], [8.14, 5.97, 3.85], [8.58, 0.7, 6.76]]}}, "density": {"method": "The volume that VASP's r²SCAN gave after the learned potential's quench.", "known_error": "Against 31 measured amorphous metals it was 3% high on average, and its root-mean-square error in a change was 9%.", "g_per_cm3": 7.91}}